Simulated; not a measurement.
{"formula": "Sr2Au3Al6", "space_group": "P-62m", "property": "electric field gradients and quadrupole couplings", "method": {"name": "r²SCAN", "program": "dft", "known_error": "These runs use's own PAW data, which differ from the ground state's."}, "notes": ["The gradients are for atoms at rest. Vzz is the tensor's principal value of largest size. A coupling is the size of eQVzz/h, for the isotope's tabulated quadrupole moment Q (Stone, IAEA, INDC(NDS)-0833, 2021). A site's number counts its element's sites in the structure's order.", "Spin–orbit coupling is left out, which can move the gradients at and beside Au. In our tests it moved some heavy elements' by next to nothing, and Bi's in Bi₂Se₃ by over half."], "caution": "Some of these results are doubtful; see the notes after them.", "values": {"sites": {"Sr": {"Vzz_1e21_V_per_m2": -1.3, "asymmetry": 0.0, "isotope": "87Sr", "quadrupole_coupling_size_MHz": 9.6, "highest_NQR_line_MHz": 1.6}, "Au": {"Vzz_1e21_V_per_m2": -13.5, "asymmetry": 0.38, "Vzz_axis": "at right angles to c (towards a neighbouring Al)", "isotope": "197Au", "quadrupole_coupling_size_MHz": 178, "highest_NQR_line_MHz": 91.2}, "Al1": {"Vzz_1e21_V_per_m2": -1.73, "asymmetry": 0.48, "isotope": "27Al", "quadrupole_coupling_size_MHz": 6.14, "highest_NQR_line_MHz": 1.77}, "Al2": {"Vzz_1e21_V_per_m2": 2.49, "asymmetry": 0.38, "isotope": "27Al", "quadrupole_coupling_size_MHz": 8.84, "highest_NQR_line_MHz": 2.58}}}, "structure": {"cell": {"a": 7.98, "c": 4.258}, "sites": [["Sr", "2c", "1/3", "2/3", 0], ["Au", "3g", 0.3687, 0, 0.5], ["Al", "3f", 0.1902, 0, 0], ["Al", "3g", 0.7013, 0, 0.5]], "relaxed_in": "r²SCAN", "starting_structure": "a calculated one from the Alexandria database"}, "ground_state": {"method": "r²SCAN", "program": "dft", "energy_above_hull_meV_per_atom": 32, "magnetic_order": "none"}, "notes_on_the_results": {"notes": ["At Au, a coarser mesh of k-points changes the gradient by 8%.", "By Löwdin's projections in the DFT code, Au's d orbitals hold 9.56 electrons, and dxy + dx²−y² − (dxz + dyz)/2 − dz² is +0.01, with z along the axis of Vzz. These counts move charge from anions to cations, so they compare only between sites with like neighbours, and to about 0.03 electron. A positive imbalance makes Vzz more positive, but uneven p orbitals, which aren't counted, often outweigh it.", "The gradient at Au is less sure than the known error says. Those of linear gold(I) were 11 to 38% too small, and those of square-planar gold(III) up to 1.9 mm/s off, most of all where the measured one is near zero.", "At Sr, Al1 and Al2, a coarser mesh of k-points may change the gradient by up to a quarter, or by 0.04 × 10²¹ V/m² where it is small."]}, "run_times": {"this_property": ["r²SCAN single point with electric field gradients (11 atoms, 960 k-points): 25 s on 4 vCPUs (Intel Xeon).", "r²SCAN single point with electric field gradients on a coarser k-mesh as a check (11 atoms, 588 k-points): 15 s on 4 vCPUs (Intel Xeon).", "r²SCAN single point (11 atoms, 588 k-points): 33 s on 4 vCPUs (AMD EPYC).", "Together these used 4.9 vCPU-minutes."]}}